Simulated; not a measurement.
{"formula": "Mg3Pt3In", "space_group": "R-3m", "property": "relaxed structure and formation energy", "method": {"name": "r²SCAN", "program": "our DFT code", "known_error": "On alloys and other crystals with few anions or none in our tests, it missed measured formation enthalpies by 0.05 eV per atom and volumes by 1.5% on average. Its competing phases and elements may have used any of our builds. Put on one zero, their energies agreed within 0.13 meV per atom in nine of ten, but about one magnetic run in fifty ended in another state."}, "notes": ["A learned potential took the relaxation's first steps, and DFT finished it. No distortion of lower symmetry was looked for, except any that an order of spins or orbitals brings, so the crystal may be unstable against one.", "The values with spin–orbit coupling rest on a further run, with no atom moved. All the others leave it out. In our tests on six compounds, our DFT code and VASP differed by 0.01 eV per atom on average in the coupling's effect on the formation energy.", "The hull is built from a list of measured and predicted phases of these elements, in the same method. Most of those were relaxed by a learned potential and then loosely by DFT, which in a few left the potential's cell as it was.", "In our tests the cohesive energies of 22 transition metals missed by 0.4 eV per atom on average, and a compound carries its elements' errors in proportion.", "The states at the Fermi level are averaged over about 0.1 eV.", "The formation energy is relative to hcp Mg, fcc Pt and tetragonal In.", "Our list of phases has no other structure of this formula, so none was compared."], "structure": {"cell": {"a": 8.952, "c": 5.471}, "sites": [["Mg", "9d", 0.5, 0, 0.5], ["Pt", "9e", 0.5, 0, 0], ["In", "3b", 0, 0, 0.5]], "relaxed_in": "r²SCAN", "before_relaxation": {"source": "a calculated one from the Alexandria database", "space_group": "R-3m", "cell": {"a": 9.025, "c": 5.515}, "sites": [["Mg", "9d", 0.5, 0, 0.5], ["Pt", "9e", 0.5, 0, 0], ["In", "3b", 0, 0, 0.5]]}}, "values": {"formation_energy_eV_per_atom": -0.732, "energy_above_hull_meV_per_atom": 87, "cohesive_energy_eV_per_atom": 4.24, "band_gap_eV": 0.0, "states_at_fermi_level_per_eV_per_atom": 0.41, "unenhanced_sommerfeld_coefficient_mJ_per_K2_per_mol_of_atoms": 0.97, "density_g_per_cm3": 10.14, "volume_Å3_per_atom": 18.08, "magnetic_order": "none", "formation_energy_with_spin_orbit_eV_per_atom": -0.694, "band_gap_with_spin_orbit_eV": 0.0, "states_at_fermi_level_with_spin_orbit_per_eV_per_atom": 0.42, "dimensions_of_bonding": 3, "is_polar": false, "nearest_neighbours_Å": {"Mg–Pt": 2.74, "Pt–In": 2.74}, "neighbours": {"Mg": "6 Pt at 2.74 Å, 4 Mg at 3.16 Å and 2 In at 3.16 Å", "Pt": "6 Mg at 2.74 Å, 2 In at 2.74 Å and 4 Pt at 3.16 Å [distorted cuboctahedron]", "In": "6 Pt at 2.74 Å and 6 Mg at 3.16 Å"}, "lowest_mixture_of_other_formulas": [{"formula": "MgPt", "space_group": "P4/mmm", "share_of_atoms": 0.663, "formation_energy_eV_per_atom": -0.912, "structure_is_by_analogy": true}, {"formula": "Mg7Pt4In5", "space_group": "P-6m2", "share_of_atoms": 0.183, "formation_energy_eV_per_atom": -0.631, "structure_is_from": "our own calculations"}, {"formula": "MgPt3In5", "space_group": "C2/c", "share_of_atoms": 0.154, "formation_energy_eV_per_atom": -0.642, "structure_is_from": "Alexandria"}], "energy_above_that_mixture_meV_per_atom": 87}, "notes_on_the_results": {"notes": ["No lower state came from starting with parallel spins."]}, "run_times": {"relaxation_and_ground_state": ["The learned potential PET-MAD, first guess at the structure, which DFT may not use (7 atoms): 11 s on 4 vCPUs (AMD EPYC).", "Our DFT code, r²SCAN single point, 5 runs (7 atoms): from 7 s (7×7×7 k-mesh, light settings) to 27 s (9×9×9 k-mesh) on 4 vCPUs (Intel Xeon), summing to 64 s.", "Our DFT code, r²SCAN relaxation (7 atoms, 7×7×7 k-mesh, 5 steps): 8 s on 4 vCPUs (AMD EPYC).", "Our DFT code, r²SCAN single point with band energies (7 atoms, 7×7×7 k-mesh, bands at 189 k-points): 11 s on 4 vCPUs (AMD EPYC).", "Our DFT code, r²SCAN single point with density of states (7 atoms, 175 k-points, 1,400-point k-mesh for the density of states): 10 s on 4 vCPUs (AMD EPYC).", "Our DFT code, r²SCAN+SOC single point with density of states (7 atoms, 175 k-points, 1,400-point k-mesh for the density of states): 14 s on 16 vCPUs (Intel Xeon).", "Together these used 11 vCPU-minutes."]}}